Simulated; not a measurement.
{"material": "amorphous SiO₂/largely crystalline HfO₂ with an oxide layer of 75% Ti and 25% Dy", "family": "dipole layers between amorphous silica and largely crystalline hafnia", "design": {"dopant": "Dy", "codopant": "Ti", "share": 75}, "added_cations_1e14_per_cm2": {"Dy": 1.81, "Ti": 5.44}, "method": "Learned potentials made this structure. NEP89 quenched the two films, and PET-MAD relaxed them, and then, with every mass set to 25 u, melted the middle of the stack at 5000 K, held it at 3200 K for 4.5 ps, cooled it to 1400 K in 9 ps and then to 100 K, and relaxed it. r²SCAN in our DFT code at 500 eV (PAW, Γ point, dipole correction) then relaxed it for up to 12 steps, towards 0.12 eV/Å. Atoms tagged 0 stayed where the potentials put them, and those tagged 2 moved as one body. The undoped stacks' and crystalline oxides' values were calculated beforehand in our DFT code, with the same PAW files. A threshold shift is the vacuum step of a blank, which is the same stack with a layer of HfO₂, less this stack's. The learned potential is poor for open 4f shells, so it melted Y in place of Dy, and only the DFT relaxation tells the two apart. There Dy is trivalent, with its 4f electrons held in the core, so their levels are left out of the gap.", "check_against_measurements": "This method missed its check: for six elements, differences between mean shifts were 0.32 V off, where 0.25 was allowed and predicting no change gives 0.44. That supports a large change's direction, and not its size. The other quantities are unchecked. Measured with Dy alone, in other stacks: about −0.25 V from a 1 nm cap, of which an unknown share reached the interface (Van Elshocht et al., Journal of Vacuum Science and Technology B 27, 209, 2009). Measured with Ti alone, in other stacks: about +0.25 V for 1 nm of its oxide (Maeng et al., Applied Physics Letters 96, 082905, 2010).", "limits": "There is no silicon channel, gate metal or fixed charge, and the layer was put at the interface by hand. The potentials have no explicit long-range electrostatics. PET-MAD's energies favour large dipoles more than r²SCAN's do, so it probably exaggerates differences between layers. The slab's free faces can set its gap. The melt's height is fixed by an assumed volume for each oxide, which the added thickness mostly repeats.", "note": "This is one small glass. Its step scatters from glass to glass by 0.6 to 1.2 V, depending on the layer, so only the mean of many is a prediction. A state's shares are as our DFT code divides it among the atoms, and another division would give other shares.", "caution": "Some of these results are doubtful; see the notes after them.", "zero_of_the_shifts": "The blank only adds HfO₂ to HfO₂, which should shift nothing, yet its vacuum step lies 0.26 ± 0.05 V from that of the stack with no layer, for an unknown cause. So the zero of these shifts is unsure by about that much, and those from the blank were mostly more negative than the measured ones. This layer's mean shift is negative from the blank and positive from the stack with no layer, so the calculation doesn't show which way it moves a threshold.", "threshold_shift_of_all_cells_V": {"mean": -0.011, "standard_error": 0.064, "cells": 127, "mean_from_the_stack_with_no_layer": 0.257}, "r2SCAN": {"vacuum_step_hafnia_less_silica_eV": -0.965, "slab_gap_eV": 3.363, "highest_filled_state_shares": {"O": 0.94, "Si": 0.0, "Hf": 0.04, "Dy": 0.02, "Ti": 0.01}, "lowest_empty_state_shares": {"O": 0.21, "Si": 0.01, "Hf": 0.01, "Dy": 0.01, "Ti": 0.76}, "threshold_shift_V": -0.619, "largest_force_left_eV_per_angstrom": 0.106, "dopants": {"Dy": {"effective_coordination_number": 5.52, "oxygen_bond_angstrom": 2.254, "share_of_its_oxygens_on_Si": 0.11, "share_of_its_oxygens_on_Hf": 0.56}, "Ti": {"effective_coordination_number": 4.38, "oxygen_bond_angstrom": 1.862, "share_of_its_oxygens_on_Si": 0.42, "share_of_its_oxygens_on_Hf": 0.46}}, "Si_O_Si_bridges": 41, "oxygens_on_one_Si": 14, "O_O_bonds": 0}, "structure_from_the_learned_potentials": {"cell_angstrom": [10.5, 10.5, 29.0], "elements": "O O Si O O O O Si O O O Si O O O Si O Si Si O O O O O O O Si O Si Si O O O Si O O Si O Si O Si O O O O Si O O Si O Si O O O O Si O O Si O O Si Si O O Si Si O Si Si O O O Hf O Hf O Hf Hf Hf Hf Hf O O O O O Hf O O O O O O O Hf O Hf O Hf O Hf O O Hf O Hf O Hf O O O Hf O O O O Hf O O O O O Hf O Hf Hf O O O Hf O Hf O O O O Hf O Hf O O O O O Dy Ti Dy O Ti O O O O O O O O Ti O O O Ti O Ti Ti O", "tags": "01110110011110011111010011011001010100000110011000001100011110110000110111122212122222121112121122212221112212111122212212121121121111112222212111111111111111111111111", "positions_angstrom": [[8.967, 6.445, 8.308], [1.161, 9.028, 14.042], [2.278, 3.012, 14.912], [4.686, 6.842, 9.879], [9.405, 0.626, 8.195], [6.462, 4.813, 10.659], [9.425, 5.039, 10.507], [9.169, 3.607, 6.44], [5.308, 5.463, 5.481], [6.529, 3.566, 12.849], [0.226, 1.161, 13.259], [7.048, 6.191, 11.376], [3.629, 8.193, 11.958], [7.286, 8.563, 8.072], [1.901, 3.538, 7.721], [9.219, 0.63, 12.727], [7.234, 0.071, 9.573], [2.074, 4.369, 9.118], [8.852, 0.015, 9.617], [2.913, 9.613, 9.924], [4.008, 9.13, 7.561], [3.696, 4.614, 9.149], [6.119, 5.39, 7.913], [0.86, 5.498, 8.982], [5.214, 10.222, 11.263], [7.041, 2.078, 16.349], [3.455, 10.267, 8.557], [10.06, 4.052, 12.808], [3.673, 9.691, 11.364], [6.698, 5.622, 6.362], [3.082, 10.198, 5.399], [9.271, 0.647, 11.071], [2.336, 0.606, 7.733], [5.659, 1.209, 16.057], [7.866, 4.524, 6.014], [0.694, 3.207, 15.336], [9.377, 0.523, 6.568], [7.292, 7.122, 6.006], [1.704, 3.716, 6.119], [3.676, 7.601, 5.266], [1.979, 0.696, 6.138], [2.859, 0.177, 12.33], [5.774, 6.753, 12.209], [3.804, 6.419, 7.445], [4.608, 0.813, 9.079], [2.951, 4.045, 11.893], [6.362, 2.151, 10.585], [8.884, 2.026, 6.115], [8.414, 7.812, 8.983], [9.402, 3.874, 8.025], [4.685, 5.792, 8.637], [0.396, 0.261, 5.99], [1.889, 3.776, 10.655], [2.462, 3.582, 13.368], [2.661, 4.949, 5.556], [9.754, 5.168, 8.93], [0.123, 4.007, 5.757], [0.342, 6.491, 12.531], [5.902, 3.457, 11.389], [3.338, 5.632, 11.933], [7.594, 7.243, 10.29], [7.172, 8.71, 6.438], [9.699, 5.445, 12.068], [0.389, 8.596, 16.53], [8.358, 9.813, 6.069], [4.127, 9.036, 5.945], [3.829, 6.07, 5.863], [2.122, 2.226, 5.562], [4.326, 6.826, 11.481], [5.857, 0.694, 10.119], [5.762, 9.239, 5.772], [9.401, 8.961, 9.532], [7.46, 8.207, 16.466], [7.491, 3.061, 18.127], [5.164, 2.05, 14.773], [3.791, 9.342, 22.2], [0.29, 5.461, 23.68], [2.038, 1.505, 23.303], [3.497, 8.208, 18.462], [7.287, 4.098, 22.21], [5.591, 5.577, 19.403], [2.04, 6.758, 23.308], [9.03, 5.508, 21.728], [7.292, 7.906, 23.734], [9.027, 0.257, 21.716], [0.289, 7.903, 23.73], [3.793, 9.6, 20.047], [0.289, 4.095, 22.205], [7.318, 9.641, 20.044], [4.84, 1.184, 17.468], [9.044, 9.676, 18.026], [5.542, 8.227, 21.919], [4.215, 6.119, 17.678], [2.038, 5.507, 21.724], [1.657, 7.225, 18.687], [4.003, 5.83, 15.746], [7.287, 2.653, 23.732], [7.289, 9.344, 22.2], [9.036, 2.981, 21.916], [8.811, 5.608, 19.621], [9.038, 8.228, 21.916], [0.288, 9.343, 22.201], [7.284, 0.211, 23.674], [0.266, 4.619, 20.053], [7.593, 8.166, 18.566], [0.238, 9.703, 20.028], [9.035, 1.507, 23.302], [5.538, 2.981, 21.918], [2.021, 0.564, 19.629], [5.541, 5.51, 21.726], [3.869, 1.622, 19.73], [5.566, 3.797, 18.125], [0.328, 3.117, 18.497], [8.854, 9.754, 13.418], [3.791, 0.208, 23.673], [2.041, 2.978, 21.913], [0.29, 2.651, 23.725], [9.065, 0.515, 19.568], [5.536, 0.258, 21.714], [3.79, 7.902, 23.73], [7.279, 4.24, 20.017], [2.039, 8.228, 21.916], [7.145, 6.883, 20.102], [5.541, 6.757, 23.312], [5.582, 8.97, 18.191], [3.67, 3.018, 18.196], [5.537, 1.504, 23.303], [9.488, 7.299, 18.821], [3.85, 4.278, 19.99], [0.281, 0.21, 23.672], [5.458, 0.294, 19.502], [9.14, 4.333, 18.051], [2.269, 5.619, 19.678], [7.113, 1.538, 19.385], [1.915, 1.862, 18.03], [0.296, 1.773, 20.011], [7.286, 5.461, 23.69], [9.038, 6.758, 23.312], [3.786, 2.65, 23.732], [3.789, 4.094, 22.207], [2.036, 0.255, 21.72], [2.013, 4.322, 18.191], [3.789, 5.46, 23.682], [3.961, 6.858, 19.962], [9.563, 7.09, 14.916], [7.574, 6.104, 15.623], [0.368, 8.612, 18.25], [9.118, 9.251, 15.509], [4.31, 3.264, 11.534], [1.744, 0.217, 13.722], [3.288, 3.772, 15.957], [8.409, 1.826, 13.543], [5.985, 10.228, 15.501], [7.112, 6.063, 17.866], [9.252, 1.858, 18.021], [2.035, 9.656, 18.227], [5.546, 7.109, 15.123], [2.222, 6.346, 14.932], [5.504, 8.618, 16.166], [2.46, 1.38, 14.919], [8.196, 5.945, 12.513], [5.794, 4.68, 15.285], [9.694, 3.071, 14.219], [3.747, 8.367, 16.434], [6.593, 3.226, 14.598], [0.77, 7.208, 14.221], [8.39, 4.016, 15.076]]}, "structure_after_r2SCAN": {"cell_angstrom": [10.5, 10.5, 29.0], "elements": "O O Si O O O O Si O O O Si O O O Si O Si Si O O O O O O O Si O Si Si O O O Si O O Si O Si O Si O O O O Si O O Si O Si O O O O Si O O Si O O Si Si O O Si Si O Si Si O O O Hf O Hf O Hf Hf Hf Hf Hf O O O O O Hf O O O O O O O Hf O Hf O Hf O Hf O O Hf O Hf O Hf O O O Hf O O O O Hf O O O O O Hf O Hf Hf O O O Hf O Hf O O O O Hf O Hf O O O O O Dy Ti Dy O Ti O O O O O O O O Ti O O O Ti O Ti Ti O", "tags": "01110110011110011111010011011001010100000110011000001100011110110000110111122212122222121112121122212221112212111122212212121121121111112222212111111111111111111111111", "positions_angstrom": [[8.967, 6.445, 8.308], [1.053, 8.896, 13.891], [2.216, 2.824, 14.786], [4.635, 6.853, 9.867], [9.405, 0.626, 8.195], [6.42, 4.821, 10.551], [9.397, 4.98, 10.49], [9.169, 3.607, 6.44], [5.308, 5.463, 5.481], [6.61, 3.576, 12.71], [0.099, 1.059, 13.277], [7.026, 6.162, 11.321], [3.625, 8.173, 11.97], [7.286, 8.563, 8.072], [1.901, 3.538, 7.721], [9.122, 0.537, 12.65], [7.223, 0.022, 9.588], [2.072, 4.369, 9.107], [8.842, -0.004, 9.592], [2.928, 9.56, 9.897], [4.008, 9.13, 7.561], [3.693, 4.613, 9.142], [6.119, 5.39, 7.913], [0.86, 5.498, 8.982], [5.193, 10.224, 11.269], [6.959, 1.65, 16.016], [3.455, 10.267, 8.557], [9.979, 3.987, 12.824], [3.662, 9.66, 11.344], [6.698, 5.622, 6.362], [3.082, 10.198, 5.399], [9.286, 0.644, 11.018], [2.336, 0.606, 7.733], [5.522, 0.898, 15.69], [7.866, 4.524, 6.014], [0.648, 3.015, 15.302], [9.377, 0.523, 6.568], [7.292, 7.122, 6.006], [1.704, 3.716, 6.119], [3.676, 7.601, 5.266], [1.979, 0.696, 6.138], [2.767, 0.154, 12.232], [5.759, 6.716, 12.157], [3.804, 6.419, 7.445], [4.608, 0.813, 9.079], [2.94, 3.989, 11.848], [6.369, 2.146, 10.499], [8.884, 2.026, 6.115], [8.414, 7.812, 8.983], [9.402, 3.874, 8.025], [4.685, 5.792, 8.637], [0.396, 0.261, 5.99], [1.882, 3.734, 10.615], [2.376, 3.429, 13.26], [2.661, 4.949, 5.556], [9.754, 5.168, 8.93], [0.123, 4.007, 5.757], [0.342, 6.4, 12.448], [5.906, 3.454, 11.294], [3.331, 5.583, 11.941], [7.594, 7.245, 10.284], [7.172, 8.71, 6.438], [9.667, 5.38, 12.051], [0.434, 8.076, 16.197], [8.358, 9.813, 6.069], [4.127, 9.036, 5.945], [3.829, 6.07, 5.863], [2.122, 2.226, 5.562], [4.298, 6.798, 11.47], [5.852, 0.673, 10.114], [5.762, 9.239, 5.772], [9.411, 8.952, 9.514], [7.39, 8.005, 16.116], [7.489, 2.719, 17.749], [5.084, 1.843, 14.451], [3.784, 8.987, 21.853], [0.283, 5.106, 23.333], [2.031, 1.151, 22.956], [3.498, 7.853, 18.192], [7.28, 3.743, 21.863], [5.589, 5.236, 19.098], [2.033, 6.403, 22.961], [9.023, 5.154, 21.381], [7.285, 7.551, 23.388], [9.02, -0.097, 21.37], [0.282, 7.549, 23.384], [3.781, 9.273, 19.713], [0.282, 3.74, 21.858], [7.329, 9.297, 19.688], [4.754, 0.868, 17.124], [9.088, 9.328, 17.648], [5.535, 7.873, 21.572], [4.189, 5.748, 17.466], [2.031, 5.152, 21.378], [1.645, 6.888, 18.413], [3.974, 5.609, 15.526], [7.28, 2.298, 23.385], [7.282, 8.989, 21.853], [9.029, 2.627, 21.569], [8.822, 5.263, 19.298], [9.031, 7.873, 21.569], [0.281, 8.988, 21.854], [7.277, -0.144, 23.327], [0.259, 4.269, 19.712], [7.574, 7.828, 18.228], [0.229, 9.342, 19.68], [9.028, 1.152, 22.955], [5.53, 2.626, 21.572], [2.017, 0.224, 19.281], [5.534, 5.155, 21.379], [3.867, 1.284, 19.423], [5.577, 3.456, 17.805], [0.318, 2.778, 18.112], [8.736, 9.639, 13.264], [3.784, -0.147, 23.326], [2.034, 2.624, 21.566], [0.282, 2.296, 23.378], [9.059, 0.174, 19.202], [5.529, -0.096, 21.368], [3.783, 7.548, 23.383], [7.285, 3.903, 19.661], [2.033, 7.874, 21.569], [7.144, 6.548, 19.766], [5.534, 6.402, 22.966], [5.542, 8.678, 17.847], [3.673, 2.701, 17.89], [5.53, 1.149, 22.956], [9.464, 6.963, 18.486], [3.845, 3.935, 19.67], [0.274, -0.144, 23.326], [5.442, -0.022, 19.173], [9.122, 3.996, 17.739], [2.263, 5.263, 19.353], [7.113, 1.194, 19.015], [1.931, 1.525, 17.71], [0.265, 1.419, 19.627], [7.279, 5.106, 23.343], [9.031, 6.404, 22.965], [3.779, 2.296, 23.385], [3.782, 3.74, 21.86], [2.029, -0.099, 21.373], [1.994, 3.985, 17.877], [3.782, 5.106, 23.335], [3.942, 6.532, 19.696], [9.476, 6.825, 14.691], [7.511, 5.868, 15.293], [0.379, 8.235, 17.94], [9.144, 8.974, 15.288], [4.323, 3.245, 11.501], [1.642, 0.074, 13.608], [3.301, 3.528, 15.762], [8.289, 1.73, 13.416], [5.668, 9.925, 15.044], [7.06, 5.813, 17.508], [9.242, 1.503, 17.622], [2.03, 9.306, 17.879], [5.518, 6.813, 14.823], [2.136, 6.037, 14.771], [5.45, 8.332, 15.84], [2.389, 1.19, 14.816], [8.151, 5.878, 12.477], [5.732, 4.399, 15.1], [9.635, 2.9, 14.162], [3.709, 7.862, 16.149], [6.547, 2.97, 14.394], [0.751, 7.041, 14.197], [8.313, 3.728, 15.089]]}, "notes_on_the_results": {"known_limit": "Where our DFT code holds a lanthanide's 4f shell in the core, it uses pslibrary's PAW files with an added f projector. That projector was set by agreement with VASP, so a repeat in VASP isn't wholly independent. "}, "run_times": ["melt and quench of 2 cells with the learned potential PET-MAD, 64 runs (167 atoms): 2,048 to 5,146 s each on 4 vCPUs (AMD EPYC, Intel Xeon).", "r²SCAN relaxation in our DFT code, 127 runs (167 atoms): 100 to 1,174 s each on 16 vCPUs (AMD EPYC, Intel Xeon).", "HSE06 single point in our DFT code, 4 runs (167 atoms): 507 to 1,115 s each on 16 vCPUs (AMD EPYC, Intel Xeon)."]}